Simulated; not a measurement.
{"formula": "Ga2Se3", "space_group": "Cc", "property": "point defect", "of": {"defect": "Si on Ga's site", "site": ["Ga", "4a", 0, 0.085, 0]}, "method": {"name": "r²SCAN supercell at one k-point, searched from several starting structures in PBEsol, corrected for its size, and set against HSE06's band edges", "program": "VASP 6.6.1, with our DFT code for the band edges and the permittivity, and pydefect 0.10.1 for the correction", "known_error": "Twenty donors' levels were 0.15 eV from measured ones on average, but the seven deeper than 0.1 eV were 0.4 off and the worst 1.4; formation energies were 0.5 eV off for Schottky and Frenkel pairs, nearly all in halides, and a like calculation of neutral oxygen vacancies was 0.8 eV off."}, "notes": ["Charges from +1 to −1 were calculated, in a supercell of 50 atoms whose images lie 10.9 Å apart. There, at one mean-value k-point, away from Γ, VASP relaxed eleven defect structures with PBEsol, and then, with r²SCAN, the best at each charge that the defect held. A relaxation stops, often at its first step in the second functional, once it is predicted to gain under 4 meV more in the first or 8 meV in the second, and that gain is counted. One that runs out of steps may have up to 50 meV left. The size correction (after Kumagai and Oba) uses a static permittivity of 9.5 to 12.0 by axis. Of two sites it is on the one that is lowest at a charge of +1, by 0.00 eV in PBEsol. Its other charges were started only there, and on another site its levels may differ.", "Only the nearest neighbours are listed, so longer bonds may be left out.", "The remaining notes are on the crystal's structure and ground state.", "The gap in r²SCAN is typically 20 to 30% too narrow, by our tests."], "caution": "Some of these results are doubtful; see the notes after them.", "values": {"host_band_gap_eV": 2.11, "stable_charges": [1, -1], "further_charges_may_be_stable": true, "transition_levels": [{"charges": "+1/-1", "above_valence_band_eV": 1.79, "below_conduction_band_eV": 0.32}], "formation_energy_with_fermi_level_at_valence_band_top_eV": {"+1": -0.44, "-1": 3.13}, "formation_energy_with_fermi_level_in_mid_gap_eV": 0.61, "growth_for_these_energies": {"favours_the_defect": "most", "chemical_potentials_from_elements_at_0_K_eV": {"Si": -0.09, "Ga": -0.66}, "in_equilibrium_with": ["solid Ga₇Se₁₀ (structure by analogy)", "solid SiSe₂ from the Materials Project"]}}, "structure": {"cell": {"a": 6.727, "b": 11.829, "c": 6.696, "beta": 108.6}, "sites": [["Ga", "4a", 0, 0.085, 0], ["Ga", "4a", 0.032, 0.2514, 0.5036], ["Se", "4a", 0.1342, 0.4146, 0.3631], ["Se", "4a", 0.145, 0.2565, 0.8898], ["Se", "4a", 0.1617, 0.0782, 0.3849]], "relaxed_in": "r²SCAN", "starting_structure": "a measured one from the Crystallography Open Database"}, "ground_state": {"method": "r²SCAN", "program": "our DFT code", "energy_above_hull_meV_per_atom": 0, "magnetic_order": "none"}, "notes_on_the_results": {"notes": ["Aligned by the mean electrostatic potential, HSE06's valence-band top lies 0.29 eV below r²SCAN's, and its conduction-band bottom 0.22 eV above r²SCAN's, whose gap is 1.60 eV with the supercell's settings. Unless it is said below, a deep level stays put while those edges move, so its depth changes by that edge's shift.", "The level (+1/−1) takes more than one electron at once, but there the charge 0 lies 0.06 eV higher with its electron self-trapped (and its self-interaction taken out), so near that a negative U isn't shown.", "At a charge of +1, it has 4 Se at 2.22 to 2.34 Å, where Ga had 4 Se at 2.34 to 2.46 Å. At a charge of −1, it has 3 Se at 2.30 to 2.59 Å, where Ga had 4 Se at 2.34 to 2.46 Å (of which 1 Se is now 4.07 Å away), and lies 1.7 Å off the site.", "The following capture's numbers are only for information, and aren't settled, since one of its two states is never stable. At a charge of 0 the defect can capture a hole from the valence-band top, which frees 1.85 eV. The atoms then move, by 5.8 amu^½ Å in mass-weighted distance, and give 0.78 eV to phonons, so the emission peaks at 1.07 eV. Of that relaxation, 0.08 eV is the correction for the cell's size, mostly for the ions' polarisation beyond it. The motion and its forces are only those within the cell. By the forces that set off that motion, the phonons' mean energy is 20 meV, and so the Huang–Rhys factor is 39. That makes the band 0.29 eV wide at half its height in the cold, and 0.48 eV at 300 K. The two states' parabolas cross 0.37 eV up, which is the classical barrier to capture without light. Any error in HSE06's gap passes into these energies. This capture is at the level (+1/0), 1.85 eV above the valence-band top and 0.26 eV below the conduction-band bottom. That isn't among the levels above, since the state at a charge of 0 misses being stable by 0.06 eV where it comes nearest. In that state the electron traps itself. 25% of its orbital is on one Si, with 46% in all on four Se and 8% on one Ga nearby. The Si's 4 bonds to Se, of 2.22 to 2.34 Å, lengthen by between 0.06 and 0.22 Å.", "With the Fermi level at the valence-band top, the formation energy is 1.41 eV at a charge of 0. By these runs that charge is never stable.", "With the Fermi level less than 0.44 eV above the valence-band top its energy is below zero, so it would form until it had pushed the Fermi level back.", "The remaining notes are on the crystal's structure and ground state.", "Only estimates put some other structures of this formula higher, so one may still be lower. They rest partly on a stored DFT result in VASP's r²SCAN, shifted by a fit to the scale of our DFT code's r²SCAN, and partly on a structure that a learned potential relaxed, and DFT didn't."]}, "run_times": {"this_property": ["Our DFT code, r²SCAN single point (10 atoms, 36 k-points): 5 s on 4 vCPUs (AMD EPYC 9R05).", "Our DFT code, HSE06 single point with band energies (10 atoms, 36 k-points, bands at 1 k-point): 69 s on 16 vCPUs (AMD EPYC).", "Our DFT code, r²SCAN single point with band energies (10 atoms, 80 k-points, bands at 4 k-points): 47 s on 4 vCPUs (Intel Xeon).", "Our DFT code, r²SCAN DFPT Γ-point phonons, permittivity and Born charges with their ground state (10 atoms, 4×4×4 k-mesh, 6×6×6 k-mesh for the density and further k-points of its own for the field's response): 2.1 min on 16 vCPUs (AMD EPYC).", "pydefect, finite-size charge corrections, 18 runs: 2 to 4 s each on 4 vCPUs (AMD EPYC), summing to 46 s.", "Its runs, timed or not, include those on the perfect crystal, and any on an element, but not those behind its hull of competing phases."]}}